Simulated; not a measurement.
{"film": "amorphous In–Ga–Zn oxide (In:Ga:Zn = 5:1:3)", "defect": "an oxygen vacancy", "method": "Plane-wave PAW DFT in VASP 6.6.1, with the potentials In_d, Ga_d_GW, Zn, O and H, at 450 eV, in a periodic amorphous cell of about 72 metal atoms, made self-consistent at the one k-point (¼, ¼, ¼). Each run begins with a rough one in PBEsol, which in a charged cell gives a BRMIX warning, as it starts from neutral atoms. Every run is a single point at a structure that r²SCAN relaxed in our DFT code, in a cell that a learned potential had quenched. A defect's structure is a minimum from a search about one site. It needn't be the lowest there, nor its charge the stable one. The cell has one defect for about 100 O, and a uniform background cancels any charge. Its O are matched to the perfect film's by the least movement, which also names any vacant site, and a distance from the defect is from the nearest of that site and its H. r²SCAN and LAK are meta-GGAs, and HSE06 is a screened hybrid. A shift is a core electron's binding energy, as XPS sees it, less its element's mean in the perfect cell. An initial-state shift has no hole, and is that of the depth of r²SCAN's 1s level, for the metals too. A shift with the hole comes from the cost in total energy of taking an electron from one atom's O 1s, In 3d, Ga 2p or Zn 2p shell and out of the cell, while the valence electrons relax, without spin, and the atoms and the other core electrons are held. That cost less the 1s level's depth is set against its mean over eight O, or two atoms of that metal, drawn at random from the perfect cell, and the difference is added to the initial-state shift. A defect's cell is aligned with the perfect one on the levels of the half of the atoms that lie furthest from the defect. The atoms described are any hydroxyl's O, the nearest metal to any H on metal and, where electrons are trapped, the nearby metal or pair of metals whose spheres gain most s electrons in r²SCAN. Beside an H, those must also match the metals that hold the electrons in our DFT code. If that leaves no O or no metal, the most changed one is added, which is that within 4 Å whose 1s level the defect moves most, up or down. In, Ga and Zn count as bonded to O within 2.65, 2.35 and 2.5 Å, and to H within 2.45, 2.2 and 2.25, and H to O within 1.3.", "film's_making": "The film is modelled by 6 cubic, periodic and stoichiometric cells of 168 atoms, with no surface and no hydrogen of their own. A learned potential cooled each from a melt, at 10 K/ps from 1,900 to 700 K, at no pressure. 2 more of this film's cells were dropped for beginning to crystallise. r²SCAN relaxed the cells to zero pressure, though a cube keeps a shear stress of about 1 GPa, and aged them: it put a vacancy (neutral, and +2) or a proton at each O, or a hydride beside each metal atom, relaxed, undid that and relaxed again, and kept any form that was over 0.04 eV lower with no O–O or metal–metal bond. A wider search can still find lower ones. A sputtered or ALD film isn't made so, and its structure may differ.", "known_errors": "An initial-state shift can have the wrong sign beside a defect: in our first 450 or so defects, r²SCAN's hole added 0.4 to 1.0 eV at a hydroxyl, and took 0.3 to 1.0 eV from a metal with trapped electrons, 0.2 ± 0.1 from a hydride's metal and 0.1 ± 0.2 from an O beside a vacancy. Beside a charged defect that was alone, with no free carriers, the shifts would be roughly 0.2 eV higher for each positive charge and lower for each negative one, which can be 100% of them, and that isn't added. The few drawn atoms leave the zero of the shifts with a hole unsure by about 0.04 eV, or 8% of a shift of 0.5 eV. In five defects' cells, a cutoff of 600 eV or four k-points moved r²SCAN's shifts by at most 0.01 eV, or 2% of their mean size. Between gases, such shifts were within about 5% of those of PySCF with all electrons, though each metal had only two or three gases. No larger cell was tried, and no second code has repeated a film.", "lab_check": "Against hydroxyls' measured O 1s shifts in eight crystalline hydroxides and oxyhydroxides, r²SCAN's were 14% (0.16 eV) off on average, mostly too small, which passes our bar of 25%. LAK's and HSE06's were 12% off. In amorphous InGaZnO₄, ZnGa₂O₄ and ZnAl₂O₄, seven separations of O 1s from a metal's line, less the same in that metal's own oxide, were 92% (0.23 eV) off in r²SCAN, which misses that bar, though the sources themselves scatter by 0.1 to 0.3 eV. The shifts of metal–metal bonds in GaSe and InSe had the right sign and were 33% too small, but are too few for a test. No shift at a vacancy or a hydride was checked.", "series": "XPS shifts: oxygen vacancies in amorphous In–Ga–Zn oxide (In:Ga:Zn = 5:1:3)", "cell": {"name": "cell 4, site 115", "atoms_with_no_defect": "In40 Ga8 Zn24 O96", "side_Å": 13.02, "film's_density_g/cm³": 6.31}, "charge": "0", "metals_about_the_vacant_site_in_the_perfect_film": "In2Zn2", "atoms_within_4_Å_of_the_defect_or_described_below,_by_their_numbers_in_this_cell,_xyz_in_Å": "the vacant site: 0.00 0.00 0.00; In 17: 0.42 -1.28 0.15; Zn 52: 0.43 1.31 1.10; O 121: 1.27 -1.00 -1.94; Zn 67: 2.24 0.59 -1.07; O 163: -1.67 -1.93 0.22; In 27: -2.58 -0.08 -0.46; O 152: -1.49 0.70 -2.13; O 76: -0.69 2.78 0.26; O 99: 2.24 1.78 0.43; Zn 66: -0.56 2.50 -1.68; O 111: 1.21 1.74 -2.37; O 90: -2.78 0.77 1.52; In 19: 0.19 0.13 -3.34; O 137: 2.21 -2.49 0.32; O 105: -1.13 -1.40 2.85; O 119: 0.50 1.88 3.00", "about_this_form": ["In r²SCAN this form's highest filled level lies 0.3 to 0.7 eV under the conduction edge. "], "atoms": [{"line": "O 1s of atom 152", "is": "the most changed O within 4 Å", "neighbours_(and_how_many_O_each_metal_has)": "Zn at 2.08 Å (4 O), In at 2.14 Å (5 O), In at 2.15 Å (5 O), In at 2.28 Å (6 O)", "from_the_defect_Å": 2.69, "in_the_perfect_film": "Zn at 2.07 Å (4 O), In at 2.13 Å (5 O), In at 2.17 Å (6 O), In at 2.18 Å (6 O)", "moved_from_there_Å": 0.16, "initial-state_shift_in_r²SCAN_eV": -0.12, "of_which_the_change_from_the_perfect_film_eV": 0.25, "shift_with_the_hole_eV": {"r²SCAN": -0.27, "LAK": -0.28, "HSE06": -0.28}}, {"line": "In 3d of atom 17", "is": "a metal with a share of the trapped electrons", "neighbours": "O at 2.17, 2.19 and 2.27 Å; nearest metal Zn at 2.76 Å", "from_the_defect_Å": 1.35, "in_the_perfect_film": "O at 2.10, 2.12, 2.15, 2.17 and 2.17 Å; nearest metal Zn at 3.03 Å", "moved_from_there_Å": 0.96, "s_electrons_gained_in_r²SCAN": 0.19, "initial-state_shift_in_r²SCAN_eV": 0.62, "of_which_the_change_from_the_perfect_film_eV": 0.53, "shift_with_the_hole_eV": {"r²SCAN": 0.07, "LAK": 0.06, "HSE06": 0.03}}], "other_atoms_within_4_Å": {"columns": "the atom (and its neighbours), its distance from the defect in Å, its initial-state shift in r²SCAN, and the change in that from the perfect film, in eV", "rows": ["Zn 52 (3 O, was 4 O) 1.77 0.39 0.78", "O 121 (In2Zn2) 2.52 0.10 0.15", "Zn 67 (4 O, was 5 O) 2.56 0.28 0.57", "O 163 (In4) 2.56 -0.06 0.13", "In 27 (5 O, was 6 O) 2.62 0.22 0.11", "O 76 (InZn3) 2.88 0.33 0.19", "O 99 (GaZn2) 2.90 -0.38 0.24", "Zn 66 (4 O) 3.07 -0.11 0.10", "O 111 (InGaZn2) 3.18 0.26 0.09", "O 90 (In3Zn) 3.26 0.02 0.12", "In 19 (5 O) 3.34 -0.27 0.15", "O 137 (In2Ga) 3.34 0.11 -0.05", "O 105 (In3) 3.37 -0.33 0.19", "O 119 (InGaZn2) 3.57 0.39 -0.11"]}, "initial-state_shifts_in_r²SCAN_of_the_cell's_95_O": {"mean_change_from_the_perfect_film_of_the_10_within_4_Å_eV": 0.12, "greatest_eV": {"here": 0.96, "at_the_same_sites_in_the_perfect_film": 0.92}, "number_over_+0.8_eV": {"here": 1, "at_the_same_sites_in_the_perfect_film": 1}}, "mean_seconds_for_one_hole_on_16_vCPUs,_with_the_last_two_starting_from_r²SCAN's_orbitals": {"the start in PBEsol": 308, "r²SCAN": 535, "LAK": 692, "HSE06": 2874}, "run_times": ["r²SCAN ground state, with core levels and field gradients, in VASP, 2 runs (167 to 168 atoms): 646 to 651 s each on 16 vCPUs (AMD EPYC).", "single points with a core hole in r²SCAN, then LAK, then HSE06, in VASP, 2 runs (167 atoms): 4,399 to 4,421 s each on 16 vCPUs (AMD EPYC).", "LAK ground state, with core levels and field gradients, in VASP (167 atoms): 1,076 s on 16 vCPUs (AMD EPYC).", "HSE06 ground state, with core levels and field gradients, in VASP (167 atoms): 3,347 s on 16 vCPUs (Intel Xeon)."]}